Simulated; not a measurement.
{"formula": "CsMg4AsP2", "space_group": "P4/mmm", "property": "relaxed structure and formation energy", "method": {"name": "r²SCAN+rVV10", "program": "dft"}, "notes": ["A learned potential took the relaxation's first steps, and DFT finished it. No distortion of lower symmetry was looked for, except any that an order of spins or orbitals brings, so the crystal may be unstable against one.", "The hull is built from a list of measured and predicted phases of these elements, in the same method. Most of those were relaxed by a learned potential and then loosely by DFT, which in a few left the potential's cell as it was.", "The formation energy is relative to bcc Cs, hcp Mg, grey As and black P (measured enthalpies usually start from red P or else from white P, which lies higher).", "Our list of phases has no other structure of this formula, so none was compared.", "The gap in r²SCAN+rVV10 is typically 20 to 30% too narrow, by our tests."], "values": {"formation_energy_eV_per_atom": -0.811, "energy_above_hull_meV_per_atom": 18, "cohesive_energy_eV_per_atom": 3.09, "band_gap_eV": 1.53, "gap_is_direct": false, "least_direct_gap_eV": 1.73, "density_g_per_cm3": 2.99, "volume_Å3_per_atom": 25.5, "magnetic_order": "none", "dimensions_of_bonding": 3, "is_polar": false, "nearest_neighbours_Å": {"Mg–P": 2.52, "Mg–As": 2.77, "Cs–P": 3.9}, "neighbours": {"Cs": "8 P at 3.90 Å [CsP₈ cube]", "Mg": "2 P at 2.52 Å and 2 As at 2.77 Å [MgP₂As₂ tetrahedron, angles 105 to 121°]", "As": "8 Mg at 2.77 Å", "P": "4 Mg at 2.52 Å and 4 Cs at 3.90 Å"}, "shortest_distances_of_other_pairs_Å": {"Mg–Mg": 3.11}, "lowest_mixture_of_other_formulas": [{"formula": "Mg3P2", "space_group": "Ia-3", "share_of_atoms": 0.625, "formation_energy_eV_per_atom": -0.811, "structure_is_from": "the Materials Project"}, {"formula": "CsMgAs", "space_group": "P4/nmm", "share_of_atoms": 0.375, "formation_energy_eV_per_atom": -0.858, "structure_is_by_analogy": true}], "energy_above_that_mixture_meV_per_atom": 18}, "structure": {"cell": {"a": 4.398, "c": 10.543}, "sites": [["Cs", "1a", 0, 0, 0], ["Mg", "4i", 0, 0.5, 0.3407], ["As", "1b", 0, 0, 0.5], ["P", "2h", 0.5, 0.5, 0.2232]], "relaxed_in": "r²SCAN+rVV10", "before_relaxation": {"source": "a calculated one from the Open Quantum Materials Database", "space_group": "P4/mmm", "cell": {"a": 4.43, "c": 10.778}, "sites": [["Cs", "1a", 0, 0, 0], ["Mg", "4i", 0, 0.5, 0.343], ["As", "1b", 0, 0, 0.5], ["P", "2h", 0.5, 0.5, 0.2273]]}}, "notes_on_the_results": {"notes": ["Through its 2 As and 2 P, Mg shares edges with 5 Mg, and corners with 10 Mg (Mg–P/As–Mg 105 to 180°). That count leaves out Cs.", "No moments survive from a start with parallel spins.", "The band gap is indirect, from a point near k = (0.08, 0.08, 0) to M. The least direct gap lies at Γ. Here k is in the reciprocal axes of the conventional cell."], "on_the_method": {"known_error": "On compounds with a large volume per atom in our tests, it missed measured formation enthalpies by 0.06 eV per atom and volumes by 1.7% on average. Its competing phases and elements may have used any of our builds. Put on one zero, their energies agreed within 0.13 meV per atom in nine of ten, but about one magnetic run in fifty ended in another state."}}, "run_times": {"relaxation_and_ground_state": ["The learned potential PET-MAD, first guess at the structure, which DFT may not use (8 atoms): 22 s on 4 vCPUs (AMD EPYC).", "r²SCAN+rVV10 single point, 2 runs (8 atoms): 9 s (75 k-points, spin-polarised) and 9 s (196 k-points) on 4 vCPUs (Intel Xeon).", "r²SCAN+rVV10 relaxation (8 atoms, 75 k-points, 5 steps): 14 s on 4 vCPUs (Intel Xeon).", "r²SCAN+rVV10 single point with band energies, 2 runs (8 atoms, 64 k-points): 8 s (bands at 15 k-points) and 9 s (bands at 41 k-points) on 4 vCPUs (Intel Xeon).", "Together these used 4.7 vCPU-minutes."]}}